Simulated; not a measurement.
{"film": "amorphous SiO₂ with one OH group to six Si", "gas": "CO", "method": "Plane-wave PAW DFT in VASP 6.6.1, at Γ, in fixed periodic cells with one neutral molecule or atom of the gas. The learned potential PET-MAD-S 1.6, with D3, proposed the sites and paths, and chose the optimiser's steps. Any structure here was then relaxed on r²SCAN+rVV10's own forces, with a cutoff of 400 eV and VASP's standard PAW datasets for most non-metals. Those settings also gave the vibrations, and leave multiple bonds such as N₂'s about 1% too long. Energies are single points at those structures, with more accurate datasets and a cutoff of 600 eV, in r²SCAN+rVV10, rev-vdW-DF2, PBE0-D3(BJ) and r²SCAN. The last lacks long-range dispersion, and any of them may prefer another site or path than the first's. Spin is assumed to be absent. Energies have no zero-point or thermal term, unless they say so.", "cells": "The film is modelled by 5 periodic cells, with no surface, which were chosen from 12 for a low energy and a wide gap. Each was built from chosen groups, with no dangling bond, by Wooten, Winer and Weaire's bond switching on our own rough springs, at a chosen 2.15 g/cm³, so its chemistry is assumed, and a deposited film has more defects. The learned potential PET-MAD-S 1.6 then relaxed each, with or without a brief anneal, and kept whichever of 60 or more local disturbances lowered it, and r²SCAN+rVV10 relaxed it to zero stress. This case tried 5 of them, with their atoms relaxed again in VASP.", "check_against_measurements": "This case has no verdict of its own. r²SCAN+rVV10's medians, with zero-point energy, were compared with measurements by marks that were set beforehand. For He, Ne, H₂, O₂, Ar and N₂ in plain, melt-quenched amorphous SiO₂ they're 0.07 eV from silica glass's heats of solution on average, and five bind too strongly. That passes the mark of 0.1 eV, but is 64% of their mean size, so it shows little more than that they're small. SiO₂ of ordinary density that was built by bond switching does the same.", "known_errors": "These are in r²SCAN+rVV10, with percentages of the values' mean size. A case's cells scatter by 0.12 eV (33%) on average, as a standard deviation, so a median of five is itself rough. In cells of 22 films, nearly all of light elements, eight k-points, relaxing at the final settings, or single points in a second code (our DFT code) each moved the value by at most 0.006 eV (under 2%) on average, as did eight copies of the cell with one molecule, in the learned potential. A harder search from another seed found a site more than 0.05 eV lower in 1 of 30 cells, by 0.38 eV (57% of that one).", "film_alone": {"atoms_in_a_cell": {"Si": 36, "O": 75, "H": 6}, "density_g_per_cm3": 2.19, "median_gap_at_Γ_eV": {"r²SCAN+rVV10": 6.13, "rev-vdW-DF2": 5.36, "PBE0-D3(BJ)": 8.2, "r²SCAN": 6.26}}, "definitions": "A cell's energy of solution is that of moving one molecule or atom from the vacuum to the lowest site found in that cell, and is negative where it binds. The gas has to stay whole, with no new covalent bond, though it may bind to a metal's ion, and H₂O, NH₃, HF and H₂ to any cation. The potential relaxed it from dozens of starts in each cell, and r²SCAN+rVV10 from the lowest few of those. A real film also has rare sites that cells so small lack, which could hold the first of a gas more tightly. The gas's vibrations are harmonic, with the film held. One whose force constant is negative or under 0.05 eV/Å² is listed as soft, and is raised to that wherever it's used. The film's strain energy is that of its atoms as they stand, with the gas taken away, minus the relaxed film's. Two of the film's atoms count as bonded up to 0.33 Å beyond their covalent radii's sum, but not a metal to a metal, Si or Ge, nor two cations that only share an edge. A bond is listed as broken or made only if their distance also changes by more than 0.5 Å.", "cells_with_a_value": 5, "free_gas_in_r²SCAN+rVV10": {"bonds_Å": [1.135], "wavenumbers_per_cm": [2190]}, "median_energy_of_solution_eV": {"r²SCAN+rVV10": -0.34, "rev-vdW-DF2": -0.26, "PBE0-D3(BJ)": -0.33, "r²SCAN": -0.11}, "methods_with_dispersion_agree": {"on_the_sign": true, "spread_eV": 0.08, "as_a_percent_of_r²SCAN+rVV10's": 24}, "r²SCAN+rVV10's_median_with_the_gas's_zero-point_energy_eV": -0.3, "by_cell": {"cell 1": {"energy_above_the_free_gas_eV": {"r²SCAN+rVV10": -0.34, "rev-vdW-DF2": -0.26, "PBE0-D3(BJ)": -0.33, "r²SCAN": -0.11}, "r²SCAN+rVV10": {"zero-point_energy_above_the_free_gas's_eV": 0.04, "gas's_wavenumbers_per_cm": [70, 90, 140, 180, 180, 2210], "gas's_bonds_Å": [1.133], "nearest_contacts_Å": "C···H 2.15, O···O 2.87, O···O 3.01, O···O 3.05, O···O 3.07, C···O 3.10", "gas's_Bader_charge": 0.01, "from_its_centre_to_the_untouched_film's_nearest_atom_Å": 2.81, "film's_largest_move_Å": "H 0.82", "film's_strain_energy_eV": 0.05, "film's_bonds_changed": "none", "gas's_atoms_from_its_centre_Å": "O 0.20 0.29 0.34; C -0.26 -0.38 -0.45", "film's_atoms_within_4_Å_of_that_centre": "H -1.18 -1.51 -2.04; O -0.60 2.54 -1.27; O -1.20 -1.71 2.20; O 2.95 -1.01 0.18; O 1.39 -1.71 2.25; O -3.13 -0.65 0.72; O -0.04 0.93 -3.31; Si 2.83 -1.16 1.79; O 1.81 -2.90 -1.15; O -3.24 0.19 -1.74; O -1.57 -2.22 -2.57; O -0.82 3.38 1.40; Si 0.09 -2.39 2.90; Si -0.75 2.33 -2.87; Si -2.79 -1.52 2.04; Si -0.67 3.75 -0.19; Si 3.12 -1.94 -1.13; O 3.14 0.26 2.46"}}, "cell 2": {"energy_above_the_free_gas_eV": {"r²SCAN+rVV10": -0.36, "rev-vdW-DF2": -0.32, "PBE0-D3(BJ)": -0.36, "r²SCAN": -0.13}, "r²SCAN+rVV10": {"zero-point_energy_above_the_free_gas's_eV": 0.03, "gas's_wavenumbers_per_cm": [50, 70, 80, 90, 140, 2190], "gas's_bonds_Å": [1.136], "nearest_contacts_Å": "C···O 3.13, O···O 3.14, O···O 3.20, C···O 3.21, O···O 3.24, C···H 3.25", "gas's_Bader_charge": 0.0, "from_its_centre_to_the_untouched_film's_nearest_atom_Å": 3.27, "film's_largest_move_Å": "H 0.05", "film's_strain_energy_eV": 0.0, "film's_bonds_changed": "none", "gas's_atoms_from_its_centre_Å": "O 0.41 0.18 0.18; C -0.55 -0.25 -0.24", "film's_atoms_within_4_Å_of_that_centre": "O -0.96 1.69 -2.67; O 1.65 2.04 -2.18; O 0.74 -0.12 -3.35; O 2.30 -1.00 2.39; O 3.20 -1.38 -0.02; O 0.19 3.49 -0.61; O -2.31 -2.12 1.69; Si 0.56 1.48 -3.21; O -3.17 0.43 1.64; O 1.45 1.49 2.98; O 0.61 -3.61 -0.93; Si 1.71 3.24 -1.08; H -3.48 0.19 -1.58; Si -3.50 -1.11 1.28; O 2.73 2.80 0.09; O -0.39 -2.46 -3.08"}}, "cell 3": {"energy_above_the_free_gas_eV": {"r²SCAN+rVV10": -0.29, "rev-vdW-DF2": -0.26, "PBE0-D3(BJ)": -0.26, "r²SCAN": -0.03}, "r²SCAN+rVV10": {"zero-point_energy_above_the_free_gas's_eV": 0.03, "gas's_wavenumbers_per_cm": [60, 70, 90, 110, 150, 2170], "gas's_bonds_Å": [1.137], "nearest_contacts_Å": "O···O 3.06, C···O 3.09, O···O 3.11, C···O 3.13, C···O 3.14, O···O 3.16", "gas's_Bader_charge": 0.0, "from_its_centre_to_the_untouched_film's_nearest_atom_Å": 3.0, "film's_largest_move_Å": "H 0.96", "film's_strain_energy_eV": 0.03, "film's_bonds_changed": "none", "gas's_atoms_from_its_centre_Å": "O 0.48 -0.07 0.04; C -0.64 0.09 -0.06", "film's_atoms_within_4_Å_of_that_centre": "O -0.10 -1.23 2.81; O 0.21 1.78 -2.49; O 1.47 2.30 1.89; O -1.38 1.16 2.79; O 1.96 -1.08 -2.56; O -1.90 0.26 -2.97; O 1.77 2.99 -0.69; O 3.50 -0.42 -0.60; O 0.94 -3.23 -1.29; O 2.09 -2.38 1.72; Si 1.50 -1.48 2.92; O -2.90 -1.63 -1.42; O 2.18 -0.03 2.96; Si 1.66 2.44 -2.21; Si -1.25 -0.31 3.47; Si 1.31 3.47 0.78; O -2.64 -2.58 1.01; Si 1.22 -2.48 -2.69; Si 3.23 -0.18 -2.17; Si -1.17 1.67 -3.34; Si -3.23 -0.29 -2.25; Si 2.70 1.42 2.53; O 2.83 1.37 -2.46"}}, "cell 4": {"energy_above_the_free_gas_eV": {"r²SCAN+rVV10": -0.33, "rev-vdW-DF2": -0.29, "PBE0-D3(BJ)": -0.33, "r²SCAN": -0.11}, "r²SCAN+rVV10": {"zero-point_energy_above_the_free_gas's_eV": 0.03, "gas's_wavenumbers_per_cm": ["soft", 70, 80, 100, 130, 2180], "gas's_bonds_Å": [1.136], "nearest_contacts_Å": "C···O 3.15, O···O 3.17, C···O 3.20, O···O 3.28, C···O 3.28, O···O 3.29", "gas's_Bader_charge": 0.0, "from_its_centre_to_the_untouched_film's_nearest_atom_Å": 3.17, "film's_largest_move_Å": "O 0.05", "film's_strain_energy_eV": 0.0, "film's_bonds_changed": "none", "gas's_atoms_from_its_centre_Å": "O 0.00 0.40 -0.28; C 0.00 -0.53 0.37", "film's_atoms_within_4_Å_of_that_centre": "O -3.13 0.01 -0.57; O 2.18 -1.56 -1.72; O -0.91 -1.28 -2.94; O 1.29 0.43 3.08; O -1.10 3.14 1.27; H 3.07 -1.07 1.52; O -2.37 2.55 -1.02; O -2.80 -2.24 0.57; O 2.42 -2.82 0.72; Si -3.22 1.28 -1.56; Si -1.36 0.08 -3.70; O 3.52 -0.26 1.81; Si -3.60 -1.54 -0.62; O -2.53 0.89 -2.96"}}, "cell 5": {"energy_above_the_free_gas_eV": {"r²SCAN+rVV10": -0.34, "rev-vdW-DF2": -0.26, "PBE0-D3(BJ)": -0.31, "r²SCAN": -0.09}, "r²SCAN+rVV10": {"zero-point_energy_above_the_free_gas's_eV": 0.04, "gas's_wavenumbers_per_cm": [80, 100, 100, 160, 200, 2200], "gas's_bonds_Å": [1.135], "nearest_contacts_Å": "C···H 2.16, C···O 2.94, C···O 3.08, C···O 3.11, O···O 3.17, C···O 3.19", "gas's_Bader_charge": 0.02, "from_its_centre_to_the_untouched_film's_nearest_atom_Å": 3.06, "film's_largest_move_Å": "H 0.96", "film's_strain_energy_eV": 0.11, "film's_bonds_changed": "none", "gas's_atoms_from_its_centre_Å": "O 0.43 -0.20 -0.10; C -0.57 0.27 0.13", "film's_atoms_within_4_Å_of_that_centre": "H -2.27 1.14 1.15; O -0.27 1.44 -2.70; O 0.45 2.54 1.69; O -1.64 -2.76 -0.21; O -0.22 -1.71 2.77; O -1.90 -1.27 -2.35; O 1.31 0.31 3.13; O 2.27 1.28 -2.21; O 0.31 -2.67 -2.12; Si -1.27 -2.64 -1.79; O -2.68 -1.49 1.76; Si 1.15 0.99 -3.33; O -2.91 1.71 1.60; Si 1.28 1.91 2.96; Si 1.24 -1.30 3.33; O 0.96 -0.58 -3.64; O 2.76 -1.70 -2.18; Si 1.45 -1.99 -3.06"}}}, "run_times": ["r²SCAN+rVV10 relaxation and vibrations of the free gas, in VASP (2 atoms): 667 s on 16 vCPUs (AMD EPYC).", "single points in r²SCAN+rVV10, then rev-vdW-DF2, then r²SCAN, then PBE0-D3(BJ), in VASP, 16 runs (2 to 119 atoms): 187 to 2,112 s each on 16 vCPUs (AMD EPYC, Intel Xeon).", "r²SCAN+rVV10 relaxation of the film alone, in VASP, 9 runs (117 atoms): 204 to 747 s each on 16 vCPUs (AMD EPYC, Intel Xeon).", "the search for sites and paths with the learned potential PET-MAD-S 1.6, 5 runs (119 atoms): 3,049 to 8,329 s each on 16 vCPUs (AMD EPYC, Intel Xeon).", "r²SCAN+rVV10 relaxation of the gas at a site, in VASP, 20 runs (119 atoms): 222 to 1,549 s each on 16 vCPUs (AMD EPYC, Intel Xeon).", "r²SCAN+rVV10 search for the saddle at a top, in VASP, 34 runs (119 atoms): 380 to 3,399 s each on 16 vCPUs (AMD EPYC, Intel Xeon).", "r²SCAN+rVV10 relaxations from both sides of the highest top, in VASP, 5 runs (119 atoms): 842 to 2,741 s each on 16 vCPUs (AMD EPYC, Intel Xeon).", "single points in r²SCAN+rVV10, in VASP, 10 runs (117 atoms): 194 to 497 s each on 16 vCPUs (AMD EPYC, Intel Xeon).", "r²SCAN+rVV10 vibrations of the gas in the held film, in VASP, 10 runs (119 atoms): 539 to 1,013 s each on 16 vCPUs (AMD EPYC, Intel Xeon)."]}